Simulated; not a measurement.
{"formula": "NiRu4Ir7", "space_group": "P-1", "property": "relaxed structure and formation energy", "method": {"name": "r²SCAN", "program": "dft", "known_error": "On magnetic metals in our tests, it missed measured formation enthalpies by 0.08 eV per atom and volumes by 2% on average. Its competing phases and elements may have used any of our builds. Put on one zero, their energies agreed within 0.13 meV per atom in nine of ten, but about one magnetic run in fifty ended in another state."}, "notes": ["A learned potential took the relaxation's first steps, and DFT finished it. No distortion of lower symmetry was looked for, except any that an order of spins or orbitals brings, so the crystal may be unstable against one.", "The values with spin–orbit coupling rest on a further run, with no atom moved and the spins started along c. All the others leave it out.", "The hull is built from a list of measured and predicted phases of these elements, in the same method. Most of those were relaxed by a learned potential and then loosely by DFT, which in a few left the potential's cell as it was.", "In our tests the cohesive energies of 22 transition metals missed by 0.4 eV per atom on average, and a compound carries its elements' errors in proportion.", "The states at the Fermi level are averaged over about 0.1 eV.", "A label such as Ru1 counts that element's sites, in the structure's order.", "The formation energy is relative to ferromagnetic fcc Ni, hcp Ru and fcc Ir.", "Our list of phases has no other structure of this formula, so none was compared."], "caution": "Some of these results are doubtful; see the notes after them.", "values": {"formation_energy_eV_per_atom": -0.008, "energy_above_hull_meV_per_atom": 35, "cohesive_energy_eV_per_atom": 6.65, "band_gap_eV": 0.0, "states_at_fermi_level_per_eV_per_atom": 0.96, "unenhanced_sommerfeld_coefficient_mJ_per_K2_per_mol_of_atoms": 2.26, "density_g_per_cm3": 18.25, "volume_Å3_per_atom": 13.71, "magnetic_order": "antiferromagnetic", "kind_of_order_is_decided_in_this_method": false, "net_moment_μB_per_formula_unit": 0.0, "formation_energy_with_spin_orbit_eV_per_atom": -0.018, "band_gap_with_spin_orbit_eV": 0.0, "states_at_fermi_level_with_spin_orbit_per_eV_per_atom": 0.97, "dimensions_of_bonding": 3, "is_polar": false, "nearest_neighbours_Å": {"Ir–Ir": 2.64, "Ru–Ir": 2.64, "Ni–Ir": 2.67}, "neighbours": {"Ni": "10 Ir (2 at 2.67, 6 at 2.69 and 2 at 2.71 Å) and 2 Ru at 2.71 Å [cuboctahedron]", "Ru1": "8 Ir at 2.64 to 2.70 Å, 3 Ru (1 at 2.65, 1 at 2.68 and 1 at 2.69 Å) and 1 Ni at 2.71 Å [cuboctahedron]", "Ru2": "9 Ir (1 at 2.66, 2 at 2.68 and 6 at 2.69 Å) and 3 Ru (1 at 2.68 and 2 at 2.69 Å) [cuboctahedron]", "Ir1": "6 Ir (2 at 2.68, 2 at 2.70 and 2 at 2.72 Å), 2 Ni at 2.69 Å and 4 Ru (2 at 2.69 and 2 at 2.70 Å) [cuboctahedron]", "Ir2 and Ir4": "5 Ir at 2.64 to 2.73 Å, 6 Ru at 2.64 to 2.69 Å and 1 Ni at 2.69 to 2.71 Å [cuboctahedron]", "Ir3": "2 Ni at 2.67 and 2.69 Å, 7 Ir at 2.68 to 2.73 Å and 3 Ru at 2.69 Å [cuboctahedron]"}, "lowest_mixture_of_other_formulas": [{"formula": "RuIr", "space_group": "Pmma", "share_of_atoms": 0.583, "formation_energy_eV_per_atom": -0.052, "structure_is_from": "our own calculations"}, {"formula": "RuIr5", "space_group": "Cmmm", "share_of_atoms": 0.25, "formation_energy_eV_per_atom": -0.038, "structure_is_from": "Alexandria"}, {"formula": "NiIr", "space_group": "I4_1/amd", "share_of_atoms": 0.167, "formation_energy_eV_per_atom": -0.021, "structure_is_from": "Alexandria"}], "energy_above_that_mixture_meV_per_atom": 35}, "structure": {"cell": {"a": 4.649, "b": 5.372, "c": 7.116, "alpha": 100.92, "beta": 109.04, "gamma": 90.04}, "sites": [["Ni", "1a", 0, 0, 0], ["Ru", "2i", 0.0007, 0.8336, 0.3365], ["Ru", "2i", 0.4995, 0.5834, 0.3333], ["Ir", "1c", 0, 0.5, 0], ["Ir", "2i", 0.0027, 0.3336, 0.3384], ["Ir", "2i", 0.497, 0.2493, 0.9992], ["Ir", "2i", 0.5, 0.9177, 0.6662]], "relaxed_in": "r²SCAN", "before_relaxation": {"source": "a calculated one from the Alexandria database", "space_group": "P-1", "cell": {"a": 4.688, "b": 5.425, "c": 7.182, "alpha": 100.93, "beta": 109, "gamma": 90}, "sites": [["Ni", "1a", 0, 0, 0], ["Ru", "2i", 0.0009, 0.8337, 0.3364], ["Ru", "2i", 0.4999, 0.5832, 0.3334], ["Ir", "1c", 0, 0.5, 0], ["Ir", "2i", 0.0027, 0.3335, 0.3383], ["Ir", "2i", 0.4972, 0.2495, 0.9994], ["Ir", "2i", 0.4995, 0.9176, 0.6659]]}}, "notes_on_the_results": {"notes": ["The magnetic order is undecided, since the lowest states are too close to rank with confidence. Only some starts reach its moments, and DFT often gives such a metal moments that the real one lacks, so this one's may not be real.", "The moments vanish in a run with spin–orbit coupling, so the magnetic order that is given may exist only without it."]}, "run_times": {"relaxation_and_ground_state": ["The learned potential PET-OMat, first guess at the structure, which DFT may not use (12 atoms): 14 s on 4 vCPUs (Intel Xeon).", "r²SCAN single point (12 atoms, 60 k-points, spin-polarised): 40 s on 4 vCPUs (Intel Xeon).", "r²SCAN single point, 29 runs: from 6 s (12 atoms, 240 k-points, light settings) to 2.4 min (24 atoms, 312 k-points, spin-polarised) on 16 vCPUs, summing to 19 min.", "r²SCAN relaxation, 4 runs: from 28 s (12 atoms, 240 k-points, 5 steps) to 3.2 min (24 atoms, 312 k-points, spin-polarised, 4 steps) on 16 vCPUs (Intel Xeon), summing to 5.3 min.", "r²SCAN single point with band energies, 2 runs (24 atoms, 312 k-points, spin-polarised): 4.1 min (bands at 186 k-points) and 5.2 min (bands at 187 k-points) on 16 vCPUs (Intel Xeon).", "r²SCAN single point with density of states (24 atoms, 64 k-points, 512-point k-mesh for the density of states, spin-polarised): 2.0 min on 16 vCPUs (Intel Xeon).", "r²SCAN+SOC single point with density of states, 2 runs (24 atoms, 64 k-points, 512-point k-mesh for the density of states): 9.7 to 12 min each on 16 vCPUs (Intel Xeon).", "r²SCAN+SOC single point with density of states (24 atoms, 64 k-points, 512-point k-mesh for the density of states): 54 min on 32 vCPUs (AMD EPYC).", "Together these used 44 vCPU-hours."]}}